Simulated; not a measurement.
{"series": "SiHCl3* → SiHCl2* + Cl* on tetragonal MoSi₂(112)", "what_changes": "the layer that covers the face", "about": "These values are gathered from the members' own records, and the series may have further members that aren't given here. A pair of members is compared in the methods that have both. The methods disagree on it if two put it in opposite orders, each by more than any stated margin, and it's otherwise too close to tell if one is within that margin. Signs are counted likewise. A percentage is null where the mean size is within the margin. Agreement between methods doesn't show that they're right.", "quantities": [{"quantity": "the top above the free molecule, in eV", "methods_and_checks": ["Plane-wave PAW DFT. rev-vdW-DF2 made the structures and vibrations, from starts that learned potentials proposed, and r²SCAN+rVV10, optB88-vdW and RPBE are single points on those structures. optB88-vdW is close kin to rev-vdW-DF2, so their agreement shows little. RPBE has no dispersion, so it binds large fragments too weakly, to the slab and to each other. A star marks what is adsorbed. Energies are electronic, with no zero-point energy unless they say so. PET-MAD ran with D3 dispersion. A covered cell keeps its whole layer, and no barrier to getting through that is counted. Against 15 barriers of small molecules on Ru, Rh, Ir and NiAl, derived from measurements (three are those of functionals that match molecular beams, one of them RPBE), the mean absolute error was 0.41 eV (46% of the mean size) in rev-vdW-DF2, 0.50 (55%) in r²SCAN+rVV10, 0.35 (39%) in optB88-vdW and 0.16 (18%) in RPBE. On average rev-vdW-DF2 put the 7 from the gas 0.56 eV (77%) too low, the 5 splittings on the surface 0.29 eV (31%) too low and the 3 recombinations 0.28 eV (22%) too high. In rev-vdW-DF2, 29 differences between them of over 0.2 eV (0.87 on average) were 58% off, and 86% had the right sign. So rev-vdW-DF2 missed our pass mark (0.2 eV and 25%, with differences under 50% off and 85% right in sign). RPBE met it. Trends between faces are barely tested. No measured case had a halogen, a precursor or a large ligand, or was on Mo or a silicide. That check is of clean faces. Among spectators only two values were checked, water's binding among O on Ru and CO's barrier to burning among O on Rh (with 0.44 of a layer, against the measured 0.5), and the mean absolute error was 0.18 eV (20% of the mean size) in rev-vdW-DF2, 0.33 (37%) in r²SCAN+rVV10, 0.18 (21%) in optB88-vdW and 0.27 (30%) in RPBE. These are too few for a pass."], "members": [{"member": "none", "rev-vdW-DF2": 0.17, "r²SCAN+rVV10": 0.28, "RPBE": 1.04}, {"member": "(Cp)*, 6 in the cell, or 3.6 a nm² (Cp is cyclopentadienyl, C5H5)", "note": "Its own record lists doubts. ", "rev-vdW-DF2": 1.47, "r²SCAN+rVV10": 1.52, "optB88-vdW": 1.28, "RPBE": 3.32}, {"member": "PF3*, 5 in the cell, or 4.0 a nm²", "note": "On the lowest proposed path DFT couldn't converge this step's saddle, so the barrier is only an estimate, which may be too high or too low. Its own record lists doubts. ", "r²SCAN+rVV10": 0.21, "optB88-vdW": 0.04, "RPBE": 1.76}, {"member": "I*, 7 in the cell, or 5.6 a nm²", "note": "Its own record lists doubts. ", "rev-vdW-DF2": 1.38, "r²SCAN+rVV10": 1.55, "optB88-vdW": 1.27, "RPBE": 3.11}, {"member": "Br*, 8 in the cell, or 6.5 a nm²", "note": "Its own record lists doubts. ", "r²SCAN+rVV10": 1.99, "optB88-vdW": 1.87, "RPBE": 3.8}, {"member": "CO*, 10 in the cell, or 8.1 a nm²", "note": "Its own record lists doubts. ", "r²SCAN+rVV10": 0.13, "optB88-vdW": 0.01, "RPBE": 1.23}, {"member": "Cl*, 10 in the cell, or 8.1 a nm²", "note": "Its own record lists doubts. ", "rev-vdW-DF2": 2.33, "r²SCAN+rVV10": 2.59, "optB88-vdW": 2.23, "RPBE": 4.01}, {"member": "O*, 15 in the cell, or 12.1 a nm²", "note": "Its own record lists doubts. ", "rev-vdW-DF2": 0.77, "r²SCAN+rVV10": 0.83, "optB88-vdW": 0.57, "RPBE": 1.77}, {"member": "F*, 18 in the cell, or 14.5 a nm²", "note": "Its own record lists doubts. ", "rev-vdW-DF2": 2.79, "r²SCAN+rVV10": 2.93, "optB88-vdW": 2.58, "RPBE": 4.49}, {"member": "Si*, 21 in the cell, or 16.9 a nm²", "note": "Its own record lists doubts. ", "rev-vdW-DF2": 0.13, "r²SCAN+rVV10": 0.22, "optB88-vdW": 0.08, "RPBE": 0.97}, {"member": "Mo*, 24 in the cell, or 19.4 a nm²", "note": "In DFT a rough band between a minimum of the reactants and one of the products showed no saddle above both, so the top is the highest minimum on it. Its own record lists doubts.", "rev-vdW-DF2": -0.89, "r²SCAN+rVV10": -1.06, "optB88-vdW": -0.93, "RPBE": 0.3}]}]}